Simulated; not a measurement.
{"formula": "Zr2IrGe", "space_group": "P2_1/m", "property": "electric field gradients and quadrupole couplings", "method": {"name": "r²SCAN", "program": "dft", "known_error": "These runs use's own PAW data, which differ from the ground state's."}, "notes": ["The gradients are for atoms at rest. Vzz is the tensor's principal value of largest size. A coupling is the size of eQVzz/h, for the isotope's tabulated quadrupole moment Q (Stone, IAEA, INDC(NDS)-0833, 2021). A site's number counts its element's sites in the structure's order.", "Spin–orbit coupling is left out, which can move the gradients at and beside Ir. In our tests it moved some heavy elements' by next to nothing, and Bi's in Bi₂Se₃ by over half."], "caution": "Some of these results are doubtful; see the notes after them.", "values": {"sites": {"Zr1": {"Vzz_1e21_V_per_m2": -4.0, "asymmetry": 0.27, "isotope": "91Zr", "quadrupole_coupling_size_MHz": 17.0, "highest_NQR_line_MHz": 5.04}, "Zr2": {"Vzz_1e21_V_per_m2": 1.44, "asymmetry": 0.83, "isotope": "91Zr", "quadrupole_coupling_size_MHz": 6.13, "highest_NQR_line_MHz": 1.67}, "Ir": {"Vzz_1e21_V_per_m2": 9.18, "asymmetry": 0.3, "Vzz_axis": "at 83° to its shortest bond (to Ge)", "isotope": "191Ir", "quadrupole_coupling_size_MHz": 181, "highest_NQR_line_MHz": 91.9}, "Ge": {"Vzz_1e21_V_per_m2": -3.59, "asymmetry": 0.82, "isotope": "73Ge", "quadrupole_coupling_size_MHz": 17.0, "highest_NQR_line_MHz": 2.67}}}, "structure": {"cell": {"a": 5.447, "b": 3.982, "c": 7.605, "beta": 111.3}, "sites": [["Zr", "2e", 0.2047, 0.25, 0.4389], ["Zr", "2e", 0.2254, 0.25, 0.9136], ["Ir", "2e", 0.6627, 0.25, 0.2897], ["Ge", "2e", 0.6776, 0.25, 0.7934]], "relaxed_in": "r²SCAN", "starting_structure": "a calculated one from the Alexandria database"}, "ground_state": {"method": "r²SCAN", "program": "dft", "energy_above_hull_meV_per_atom": 23, "magnetic_order": "none"}, "notes_on_the_results": {"notes": ["By Löwdin's projections in the DFT code, Ir's d orbitals hold 7.94 electrons, and dxy + dx²−y² − (dxz + dyz)/2 − dz² is −0.08, with z along the axis of Vzz. These counts move charge from anions to cations, so they compare only between sites with like neighbours, and to about 0.03 electron. A positive imbalance makes Vzz more positive, but uneven p orbitals, which aren't counted, often outweigh it.", "The gradient at Ir is less sure than the known error says.", "At Zr1, Zr2 and Ge, a coarser mesh of k-points may change the gradient by up to a quarter, or by 0.04 × 10²¹ V/m² where it is small.", "Where the asymmetry is near 1, Vzz's sign and axis say little."]}, "run_times": {"this_property": ["r²SCAN single point with electric field gradients (8 atoms, 2,592 k-points): 40 s on 16 vCPUs (Intel Xeon).", "r²SCAN single point with electric field gradients on a coarser k-mesh as a check (8 atoms, 1,200 k-points): 2.8 min on 4 vCPUs (Intel Xeon).", "r²SCAN single point (8 atoms, 616 k-points): 13 s on 16 vCPUs (AMD EPYC).", "Together these used 25 vCPU-minutes."]}}